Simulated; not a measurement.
{"formula": "PaSb2", "space_group": "P4/nmm", "property": "electric field gradients and quadrupole couplings", "method": {"name": "r²SCAN+rVV10", "program": "dft", "known_error": "In our tests on 74 crystals, none a known magnet or with a U, 83 quadrupole couplings lay typically 10% from the measured ones, but small ones can be far off, and in four salts with nearly degenerate d orbitals Fe's Mössbauer splittings were mostly 1.6 to 3 times too large."}, "notes": ["The gradients are for atoms at rest. Vzz is the tensor's principal value of largest size. A coupling is the size of eQVzz/h, for the isotope's tabulated quadrupole moment Q (Stone, IAEA, INDC(NDS)-0833, 2021). A site's number counts its element's sites in the structure's order.", "Spin–orbit coupling is left out, which can move the gradients at and beside Pa and Sb. In our tests it moved some heavy elements' by next to nothing, and Bi's in Bi₂Se₃ by over half.", "The gradients are those of the magnetic state, whose order, uneven filling of the orbitals or slight distortion can give a site a gradient or an asymmetry that the structure's symmetry forbids. Where it makes a site's atoms differ, the largest is given. An NQR line leaves out the hyperfine field of that order, which would split it.", "The remaining notes are on the crystal's structure and ground state.", "Few compounds of Pa have been made, so a missing competing phase is likelier than usual.", "A partly filled 5f shell has several states in r²SCAN, and a calculation can end in one that is up to 0.1 eV per atom above the lowest, with another gap and another ranking of the magnetic orders. In our tests, r²SCAN's volumes for metals with moments on uranium, plutonium or americium ran from 6% too small to 15% too large.", "The ground state's moments on protactinium are the spins alone, without the orbital moments that spin–orbit coupling brings. The real moments on protactinium, and their order, may be quite different, and in many such metals they vanish.", "DFT can miss strong correlation in the 5f bands of protactinium, so the real states at the Fermi level may be quite different."], "caution": "The crystal's structure or ground state is in some doubt; see the notes after the results.", "structure": {"origin_choice": 2, "cell": {"a": 4.309, "c": 8.733}, "sites": [["Pa", "2c", 0.25, 0.25, 0.2754], ["Sb", "2a", 0.75, 0.25, 0], ["Sb", "2c", 0.25, 0.25, 0.6371]], "relaxed_in": "r²SCAN+rVV10", "starting_structure": "a calculated one from the Materials Project"}, "values": {"sites": {"Pa": {"Vzz_1e21_V_per_m2": null}, "Sb1": {"Vzz_1e21_V_per_m2": -27.1, "asymmetry": 0.0, "Vzz_axis": "along c", "isotope": "121Sb", "quadrupole_coupling_size_MHz": 356, "highest_NQR_line_MHz": 107}, "Sb2": {"Vzz_1e21_V_per_m2": 4.81, "asymmetry": 0.0, "Vzz_axis": "along c (towards a neighbouring Pa)", "isotope": "121Sb", "quadrupole_coupling_size_MHz": 63.2, "highest_NQR_line_MHz": 19.0}}}, "ground_state": {"method": "r²SCAN+rVV10", "program": "dft", "energy_above_hull_meV_per_atom": 0, "magnetic_order": "antiferromagnetic", "kind_of_order_is_decided_in_this_method": false}, "notes_on_the_results": {"notes": ["In 10²¹ V/m², Vzz comes out as +0.69 (asymmetry 0.00) at Pa. That isn't given as a value, since the f shell may be partly filled, and this calculation can't be relied on for which of its orbitals are filled.", "By Löwdin's projections, Sb1's p orbital along the axis of Vzz holds 1.22 electrons, and the two across it 1.00 each on average; Sb2's p orbital along the axis of Vzz holds 1.13 electrons, and the two across it 1.15 each on average. These counts move charge from anions to cations, so they compare only between sites with like neighbours, and to about 0.03 electron. In our tests such counts followed large changes of a gradient, but not always those of about 10%.", "The remaining notes are on the crystal's structure and ground state.", "The magnetic order is undecided, since the lowest states are too close to rank with confidence. Only some starts reach its moments, and DFT often gives such a metal moments that the real one lacks, so this one's may not be real.", "Spin–orbit coupling takes the ground state's density of states at the Fermi level from 0.78 to 1.02 per eV per atom. So large a change may come from a sharp peak, and is then unreliable.", "The moments vanish in a run with spin–orbit coupling, so the magnetic order that is given may exist only without it."]}, "run_times": {"this_property": ["r²SCAN+rVV10 single point with electric field gradients, 2 runs (12 atoms, spin-polarised): 46 s (256 k-points) and 55 s (576 k-points) on 16 vCPUs (AMD EPYC).", "r²SCAN+rVV10 single point (12 atoms, 256 k-points, spin-polarised): 40 s on 16 vCPUs (AMD EPYC).", "Together these used 38 vCPU-minutes."]}}